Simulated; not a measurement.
{"formula": "La5B4N9", "space_group": "Pbcm", "property": "band gap", "method": {"name": "HSE06, without phonons or spin–orbit coupling, but for the values that name the coupling", "program": "dft", "known_error": "In our tests on 150 semiconductors to which it gave 1 to 4 eV, HSE06 missed the measured gap by 0.3 eV on average, and was up to about 1 eV too narrow in ionic ones."}, "notes": ["Coordinates of k are in the reciprocal axes of the conventional cell."], "structure": {"cell": {"a": 9.804, "b": 12.632, "c": 7.704}, "sites": [["La", "4c", 0.0101, 0.25, 0], ["La", "4d", 0.0053, 0.0049, 0.25], ["La", "4d", 0.3602, 0.8218, 0.25], ["La", "8e", 0.3456, 0.0853, 0.0035], ["B", "4d", 0.2441, 0.2588, 0.25], ["B", "4d", 0.4336, 0.5855, 0.25], ["B", "8e", 0.2263, 0.6288, 0.094], ["N", "4d", 0.1541, 0.3533, 0.25], ["N", "4d", 0.16, 0.6758, 0.25], ["N", "4d", 0.1785, 0.1533, 0.25], ["N", "4d", 0.3916, 0.2735, 0.25], ["N", "4d", 0.4669, 0.0022, 0.25], ["N", "8e", 0.1426, 0.5865, 0.5392], ["N", "8e", 0.3758, 0.6205, 0.0832]], "relaxed_in": "r²SCAN", "starting_structure": "a calculated one from the Materials Project"}, "values": {"band_gap_eV": 2.2, "gap_type": "direct", "valence_top_at": "Γ", "conduction_bottom_at": "Γ", "least_direct_gap_eV": 2.2, "band_gap_with_spin_orbit_eV": 2.2}, "ground_state": {"method": "r²SCAN", "program": "dft", "energy_above_hull_meV_per_atom": 3, "band_gap_eV": 1.56, "magnetic_order": "none"}, "notes_on_the_results": {"notes": ["The conduction bands are as low at the zone-boundary point k = (0.5, 0, 0), to within 0.01 eV.", "Spin–orbit coupling doesn't change the gap in r²SCAN on this structure, and so is taken not to change HSE06's."]}, "run_times": {"this_property": ["HSE06 single point with band energies (72 atoms, 8 k-points, bands at 4 k-points): 75 s on 32 vCPUs (AMD EPYC).", "r²SCAN+SOC single point with band energies (72 atoms, 12 k-points, with a search for the band edges over many further k-points): 2.1 min on 16 vCPUs (AMD EPYC).", "Together these used 74 vCPU-minutes.", "Of these, the runs added for a study of the band edges with spin–orbit coupling (methods run: r²SCAN+SOC) used 34 vCPU-minutes.", "A calculation may also rest on runs that weren't added for it."]}}